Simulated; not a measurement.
{"material": "Pm-3m RuAl(100) on Pm-3m LaMg(100)", "family": "joints between two conductors", "design": {"substrate": "LaMg", "film": "RuAl", "fit": 1}, "method": "One abrupt interface between two stoichiometric slabs in vacuum, at 0 K, with the film strained to the substrate. Indices are on the axes of each space group's standard setting. Each crystal was relaxed beforehand in r²SCAN+rVV10 in VASP. The learned potential PET-MAD ranked its faces and endings, and with D3 chose the arrangement, and but for magnetic metals and some other magnets set the film's thinning and inner displacements and each slab's far face, which DFT holds as they are. r²SCAN+rVV10 in our DFT code (PAW, 480 eV, dipole correction) relaxed up to 6 Å on each side of the interface, and the same atoms of each slab alone, for up to three pairs of endings. The values are those of the pair with the highest work of separation less the cost of its two cuts, which is the potential's less what the bare slabs gain in DFT.", "check_against_measurements": {"summary": "The works were compared with published values for 30 pairs. The 6 pairs of solid elements, whose values rest on estimated surface energies, were 0.27 J/m² off (root mean square), but the 24 of a metal on a carbide, nitride or boride, mostly measured as liquid drops and then raised by 28% (the median by which the solid metals' calculated surface energies exceed their liquids' measured surface tensions), were 1.3 J/m² too high on average, and their differences hardly beat predicting none (1.15 against 1.26 J/m²). The work functions of 41 faces, nearly all of elements, were 0.31 eV off, and 0.11 eV too low on average. Works between other compounds, and the distance, are unchecked. About a fifth of the library was added after this comparison: most of its magnets, ordered alloys and semimetals, every crystal of over 24 atoms, and those with Pr, Nd or a noble gas.", "properties": {"work of separation": {"bar": "missed, with an error in a change of 1.18 J/m², against a bar of 0.45 and 1.44 for predicting no change", "least_change_taken_as_resolved": "1.45 J/m²"}, "contact potential": {"bar": "missed, with an error in a change of 0.41 eV, against a bar of 0.30 and 0.82 for predicting no change", "least_change_taken_as_resolved": "0.45 eV"}}}, "warnings": ["Nothing tests how far the two crystals would react in time, or whether this interface could be grown. Other faces, endings or oxygen contents can give very different values."], "substrate": {"formula": "LaMg", "space_group": "Pm-3m", "lattice_lengths_A": [3.963, 3.963, 3.963], "face": "(100)", "cells_in_the_ending": 1, "outer_planes_before_relaxing": "La, Mg at 2.0 Å", "on_the_relaxed_bare_face": "each element's outermost atom lies at a depth of 0.0 Å for La and 1.8 Å for Mg", "bare_work_function_eV": 2.52}, "film": {"formula": "RuAl", "space_group": "Pm-3m", "lattice_lengths_A": [2.979, 2.979, 2.979], "face": "(100)", "cells_in_the_ending": 1, "outer_planes_before_relaxing": "Ru, Al at 1.5 Å, Ru at 3.0 Å", "on_the_relaxed_bare_face": "each element's outermost atom lies at a depth of 0.0 Å for Ru and 1.4 Å for Al", "note": "The lattice lengths are the unstrained crystal's, and the bare levels the strained film's.", "bare_work_function_eV": 4.42}, "fit": "9 cells of RuAl(100) on 5 of LaMg(100), with [001] along [012], in 78.5 Å² and 102 atoms; the film is strained by −0.8% and −0.8% in the plane and +1.0% along its normal", "values": {"work_of_separation_J_per_m2": 4.08, "shortest_distance_across_A": 2.29, "contact_potential_eV": 1.9}, "standard_errors": {"work_of_separation_J_per_m2": 0.2, "contact_potential_eV": 0.5, "shortest_distance_across_A": 0.12}, "definitions": {"work_of_separation_J_per_m2": "The energy to part the interface into two relaxed slabs, with the film still strained.", "shortest_distance_across_A": "The shortest distance between an atom of the substrate and one of the film.", "contact_potential_eV": "The film's work function less the substrate's, on the bare faces that join.", "standard_errors": "Rough allowances for tied endings, a field in a slab, charge in r²SCAN's bands or a semimetal's gap on the k-mesh. They aren't statistical, and leave out the method's own error."}, "search": ["the learned potential PET-MAD, with D3's dispersion, relaxed 32 placings of 4 pairs of endings, and has a work of separation of 4.08 J/m² for this one", "LaMg ends, before relaxing and in one cell of its face, in La, Mg at 2.0 Å", "RuAl ends, before relaxing and in one cell of its face, in Ru, Al at 1.5 Å, Ru at 3.0 Å"], "other_endings": ["in the same DFT with LaMg ending in Mg, La at 2.0 Å, which ranks 0.40 J/m² behind: contact potential +0.90 eV and work of separation 3.68 J/m², with a bare work function of 3.52 eV for LaMg and Ru–Mg nearest across (its joined cell's furthest atom, of Mg, moved 1.18 Å; less sure, for a slab that may have changed form)", "another pair of endings ties with the first, in this ranking or in the potential's alone, so its values could have come first"], "bonding": "shortest distance across 2.29 Å (Ru–La, the film's atom first); contacts within 1.17 times their covalent radii and 0.7 Å of both atoms' shortest: Ru–La 12.7 per nm² at 2.29–2.94 Å", "structure": {"cell_A": [[3.963, 7.927, 0.0], [-7.927, 3.963, 0.0], [0.0, 0.0, 35.84]], "symbols": "Mg La Mg La Mg La Mg La Mg La Mg La Mg La Mg La Mg La Mg La Mg La Mg La Mg La Mg La Mg La Al Ru Al Ru Al Ru Al Ru Al Ru Al Ru Al Ru Al Ru Al Ru Al Ru Al Ru Al Ru Al Ru Al Ru Al Ru Al Ru Al Ru Al Ru Al Ru Al Ru Al Ru Al Ru Al Ru Al Ru Al Ru Al Ru Al Ru Al Ru Al Ru Al Ru Al Ru Al Ru Al Ru Al Ru Al Ru Al Ru", "substrate_atoms": 30, "positions_from_the_learned_potential_A": [[-1.98, 5.94, 6.74], [-3.96, 3.96, 8.71], [-1.98, 5.94, 10.7], [-3.95, 3.98, 12.67], [-1.92, 5.99, 14.57], [-3.84, 4.01, 16.97], [-1.98, 9.9, 6.74], [-3.96, 7.92, 8.71], [-1.98, 9.91, 10.7], [-3.99, 7.93, 12.66], [-1.95, 9.88, 14.54], [-4.12, 7.81, 16.96], [-5.94, 5.94, 6.74], [-3.96, 11.89, 8.71], [-5.94, 5.94, 10.7], [3.95, 7.91, 12.66], [-6.0, 5.92, 14.61], [-3.85, 11.58, 16.82], [1.98, 5.94, 6.74], [0.0, 3.96, 8.71], [1.98, 5.94, 10.7], [-0.01, 3.96, 12.66], [1.92, 5.95, 14.69], [0.02, 4.01, 16.94], [-1.98, 1.97, 6.74], [0.0, 7.92, 8.71], [-1.98, 1.98, 10.7], [0.03, 7.93, 12.64], [-1.94, 1.95, 14.67], [-0.09, 8.23, 16.93], [-3.34, 3.75, 29.1], [-5.32, 3.08, 27.82], [-3.34, 3.74, 26.26], [-5.33, 3.08, 24.8], [-3.35, 3.74, 23.31], [-5.33, 3.06, 21.81], [-3.37, 3.7, 20.33], [-5.35, 3.05, 18.78], [-2.02, 6.39, 29.1], [-4.0, 5.72, 27.82], [-2.02, 6.38, 26.26], [-4.0, 5.72, 24.8], [-2.03, 6.4, 23.32], [-4.0, 5.73, 21.82], [-2.06, 6.43, 20.36], [-4.0, 5.73, 18.87], [-0.7, 9.03, 29.1], [-2.68, 8.37, 27.82], [-0.7, 9.03, 26.26], [-2.68, 8.37, 24.8], [-0.7, 9.02, 23.31], [-2.68, 8.39, 21.8], [-0.63, 9.03, 20.28], [-2.64, 8.42, 18.81], [-0.7, 2.42, 29.1], [-2.68, 1.76, 27.82], [-0.7, 2.42, 26.26], [-2.68, 1.76, 24.8], [-0.7, 2.42, 23.31], [-2.69, 1.76, 21.83], [-0.72, 2.5, 20.4], [-2.56, 1.76, 18.78], [0.62, 5.07, 29.1], [-1.36, 4.4, 27.82], [0.62, 5.06, 26.26], [-1.36, 4.4, 24.8], [0.62, 5.06, 23.31], [-1.37, 4.42, 21.83], [0.67, 4.98, 20.36], [-1.41, 4.45, 18.9], [1.94, 7.71, 29.1], [-0.04, 7.04, 27.82], [1.94, 7.71, 26.26], [-0.04, 7.05, 24.8], [1.94, 7.71, 23.31], [-0.04, 7.04, 21.81], [1.92, 7.7, 20.36], [-0.02, 6.91, 18.91], [-5.98, 5.07, 29.1], [-0.04, 0.44, 27.82], [-5.99, 5.06, 26.26], [-0.04, 0.44, 24.8], [-5.98, 5.05, 23.31], [-0.04, 0.44, 21.82], [-5.94, 5.02, 20.37], [-0.08, 0.57, 18.96], [-4.66, 7.71, 29.1], [1.28, 3.08, 27.82], [-4.66, 7.71, 26.26], [1.28, 3.08, 24.8], [-4.65, 7.71, 23.31], [1.3, 3.07, 21.83], [-4.66, 7.77, 20.3], [1.33, 2.97, 18.84], [-3.34, 10.35, 29.1], [2.6, 5.72, 27.82], [-3.34, 10.35, 26.26], [2.6, 5.72, 24.8], [-3.34, 10.35, 23.31], [2.61, 5.73, 21.82], [-3.39, 10.35, 20.28], [2.51, 5.79, 18.74]], "relaxed_positions_A": [[-1.98, 5.94, 6.74], [-3.96, 3.96, 8.71], [-1.98, 5.94, 10.7], [-3.95, 4.0, 12.69], [-1.93, 6.0, 14.63], [-3.91, 4.02, 16.95], [-1.98, 9.9, 6.74], [-3.96, 7.92, 8.71], [-1.98, 9.91, 10.7], [-3.97, 7.92, 12.68], [-1.96, 9.91, 14.59], [-4.11, 7.93, 16.92], [-5.94, 5.94, 6.74], [-3.96, 11.89, 8.71], [-5.94, 5.94, 10.7], [3.97, 7.9, 12.67], [-6.01, 5.96, 14.62], [-3.93, 11.7, 16.79], [1.98, 5.94, 6.74], [0.0, 3.96, 8.71], [1.98, 5.94, 10.7], [-0.01, 3.97, 12.65], [1.9, 5.95, 14.65], [0.03, 4.0, 16.92], [-1.98, 1.97, 6.74], [0.0, 7.92, 8.71], [-1.98, 1.98, 10.7], [-0.01, 7.94, 12.65], [-1.95, 2.0, 14.64], [-0.03, 8.22, 16.89], [-3.33, 3.73, 29.11], [-5.31, 3.06, 27.82], [-3.33, 3.72, 26.27], [-5.31, 3.06, 24.81], [-3.34, 3.72, 23.3], [-5.31, 3.06, 21.79], [-3.35, 3.66, 20.29], [-5.36, 3.06, 18.75], [-2.01, 6.37, 29.11], [-3.99, 5.7, 27.82], [-2.01, 6.37, 26.27], [-3.99, 5.71, 24.81], [-2.01, 6.37, 23.31], [-3.99, 5.71, 21.81], [-2.05, 6.39, 20.35], [-3.97, 5.7, 18.84], [-0.69, 9.01, 29.11], [-2.67, 8.35, 27.82], [-0.69, 9.01, 26.27], [-2.67, 8.35, 24.81], [-0.7, 9.01, 23.3], [-2.68, 8.35, 21.79], [-0.64, 9.03, 20.27], [-2.64, 8.36, 18.79], [-0.69, 2.41, 29.11], [-2.67, 1.74, 27.82], [-0.69, 2.4, 26.27], [-2.67, 1.74, 24.81], [-0.69, 2.4, 23.3], [-2.69, 1.74, 21.82], [-0.73, 2.46, 20.37], [-2.57, 1.7, 18.74], [0.63, 5.05, 29.11], [-1.35, 4.38, 27.82], [0.63, 5.04, 26.27], [-1.35, 4.38, 24.81], [0.63, 5.05, 23.3], [-1.36, 4.39, 21.81], [0.7, 4.99, 20.34], [-1.35, 4.44, 18.87], [1.95, 7.69, 29.11], [-0.03, 7.03, 27.82], [1.95, 7.69, 26.27], [-0.03, 7.03, 24.81], [1.95, 7.69, 23.3], [-0.04, 7.03, 21.8], [1.92, 7.68, 20.36], [-0.03, 6.93, 18.88], [-5.97, 5.05, 29.11], [-0.03, 0.42, 27.82], [-5.97, 5.04, 26.27], [-0.03, 0.42, 24.81], [-5.97, 5.04, 23.3], [-0.02, 0.42, 21.79], [-5.91, 5.04, 20.34], [-0.03, 0.46, 18.98], [-4.65, 7.69, 29.11], [1.29, 3.06, 27.82], [-4.65, 7.69, 26.27], [1.29, 3.06, 24.81], [-4.65, 7.68, 23.3], [1.3, 3.06, 21.81], [-4.68, 7.74, 20.27], [1.27, 2.99, 18.79], [-3.33, 10.33, 29.11], [2.61, 5.7, 27.82], [-3.33, 10.33, 26.27], [2.61, 5.71, 24.81], [-3.32, 10.33, 23.3], [2.63, 5.7, 21.82], [-3.36, 10.28, 20.3], [2.56, 5.8, 18.73]], "largest_force_eV_per_A": 0.053}, "run_times": ["structure search with the learned potential PET-MAD and D3 (102 atoms): 257 s on 16 vCPUs (AMD EPYC).", "r²SCAN+rVV10 relaxation of a slab in our DFT code, 2 runs (72 to 102 atoms): 192 to 315 s each on 16 vCPUs (AMD EPYC).", "r²SCAN+rVV10 single point of a slab in our DFT code, 2 runs (72 to 102 atoms): 61 to 268 s each on 16 vCPUs (AMD EPYC, Intel Xeon).", "r²SCAN+rVV10 relaxation of a slab in our DFT code, 2 runs (30 atoms): 84 to 98 s each on 16 vCPUs (Intel Xeon).", "r²SCAN+rVV10 single point of a slab in our DFT code, 3 runs (30 to 102 atoms): 75 to 426 s each on 16 vCPUs (AMD EPYC).", "r²SCAN+rVV10 relaxation of a slab in our DFT code (102 atoms): 743 s on 16 vCPUs (AMD EPYC)."]}